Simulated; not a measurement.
{"formula": "Mg2GeSe4", "space_group": "Pnma", "property": "the band gap as a Kohn–Sham gap plus an explicit derivative discontinuity", "method": {"name": "the GLLB-SC potential, starting from the crystal as relaxed in r²SCAN", "program": "GPAW 26.7.0", "run_in": "GLLB-SC", "in_general": "Kuisma and colleagues' potential (2010) models exact exchange, and jumps when an electron is added. It runs self-consistently on the ground state's structure, in any antiferromagnetic order, without spin–orbit coupling. Against measured gaps (Tran and Blaha's list, 2017), at measured cells, ours err by 0.35 eV without bias for 29 common s–p semiconductors. They average 0.8 eV too high for 19 wide-gap insulators, and 0.9 too low for four copper(I) compounds. GPAW gives the levels and the discontinuity, and our own scripts find the band edges. Any check in JDFTx uses pseudopotentials from an atomic solver of our own, since it can't read GPAW's files."}, "structure": {"cell": {"a": 13.503, "b": 7.856, "c": 6.341}, "sites": [["Mg", "4a", 0, 0, 0], ["Mg", "4c", 0.2312, 0.25, 0.4968], ["Ge", "4c", 0.4116, 0.25, 0.9108], ["Se", "4c", 0.0709, 0.25, 0.748], ["Se", "4c", 0.4073, 0.25, 0.2787], ["Se", "8d", 0.168, 0.5157, 0.2458]], "relaxed_in": "r²SCAN", "starting_structure": "a calculated one from the Materials Project"}, "values": {"band_gap_in_GLLB-SC_in_eV": 2.72, "excess_of_the_least_direct_gap_over_the_band_gap_in_GLLB-SC_in_eV": 0.12}, "notes_on_the_results": {"notes": ["Band gap in GLLB-SC, by GPAW, on the structure that r²SCAN gave: 2.72 eV, indirect, from Γ to a point near k = (0, 0, 0.33). The least direct gap is 2.83 eV, at a point near k = (0, 0, 0.3). Here k is in the reciprocal axes of the conventional cell.", "The Kohn–Sham levels lie 1.90 eV apart, and the derivative discontinuity raises the empty ones by 0.82 eV.", "Band gap in r²SCAN itself, by our DFT code in the ground state: 1.87 eV, indirect, from Γ to a point near k = (0, 0, 0.33)."]}, "run_times": {"this_calculation": ["GPAW, GLLB-SC ground state and band-edge search (28 atoms, 18 k-points): 27 min on 16 vCPUs (AMD EPYC)."]}}